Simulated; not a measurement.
{"formula": "ReH7C2O5", "space_group": "P-1", "property": "band gap under pressure", "method": {"name": "r²SCAN+rVV10, from cells of slightly less and more volume with the shape and atoms relaxed, at 0 K", "program": "dft", "known_error": "In our tests of r²SCAN on nine mostly stiff crystals without moments, the gap's dE/d ln V was on average 1.0 eV from the measured one and its dE/dP 7 meV per GPa, though a soft crystal's error per GPa can be many times that."}, "notes": ["Its molecules, chains or layers are only weakly bound to one another, so the modulus, and any slope per GPa, is rough.", "The slopes leave out spin–orbit coupling, which can change them.", "The remaining notes are on the crystal's structure and ground state.", "In a crystal of molecules, the gap in r²SCAN+rVV10 was typically 35 to 45% narrower than by G₀W₀ in our tests."], "caution": "Some of these results are doubtful; see the notes after them.", "structure": {"cell": {"a": 6.175, "b": 6.555, "c": 7.863, "alpha": 109.55, "beta": 100.79, "gamma": 109.32}, "sites": [["Re", "2i", 0.03, 0.2644, 0.1761], ["H", "2i", 0.1064, 0.1502, 0.6691], ["H", "2i", 0.2477, 0.4155, 0.8876], ["H", "2i", 0.36, 0.9689, 0.3184], ["H", "2i", 0.3795, 0.2054, 0.8394], ["H", "2i", 0.3412, 0.7876, 0.5754], ["H", "2i", 0.422, 0.244, 0.5134], ["H", "2i", 0.5178, 0.7704, 0.8373], ["C", "2i", 0.2098, 0.2271, 0.8212], ["C", "2i", 0.4637, 0.1631, 0.3863], ["O", "2i", 0.0698, 0.3079, 0.4086], ["O", "2i", 0.0637, 0.1048, 0.9098], ["O", "2i", 0.1845, 0.5388, 0.1842], ["O", "2i", 0.2714, 0.7931, 0.9122], ["O", "2i", 0.3999, 0.2628, 0.2568]], "relaxed_in": "r²SCAN+rVV10", "starting_structure": "a measured one from the Crystallography Open Database"}, "values": {"gap_slope_with_pressure_meV_per_GPa": -21.3, "gap_slope_with_log_volume_eV": 0.41, "least_direct_gap_slope_with_log_volume_eV": 0.0, "hydrostatic_bulk_modulus_GPa": 19.2}, "ground_state": {"method": "r²SCAN+rVV10", "program": "dft", "energy_above_hull_meV_per_atom": 192, "band_gap_eV": 3.6, "band_gap_with_spin_orbit_eV": 3.55, "magnetic_order": "none"}, "notes_on_the_results": {"notes": ["With 2% less and more volume (steps of 0.02 in ln V), and the shape and atoms relaxed, the pressure changes by +0.42 and −0.34 GPa, which is a bulk modulus of 19.2 GPa. Each 1% of volume changes a by 0.22%, b by 0.32% and c by 0.46%, and the angles too.", "The r²SCAN+rVV10 gap changes by −8 meV when squeezed and by +9 meV when stretched, so dE/d ln V is 0.41 eV and dE/dP is −21.3 meV per GPa.", "The least direct gap changes by +1 meV when squeezed and by +1 meV when stretched, so its dE/d ln V is 0.00 eV and its dE/dP is −0.1 meV per GPa. The two sides differ, so that slope is rough.", "A slope of under 1 eV in the volume is within the method's error, so even its sign is unsure.", "The remaining notes are on the crystal's structure and ground state.", "Its volume ends 6% smaller than in the measured structure from which it began. The calculation leaves out thermal and zero-point expansion."]}, "run_times": {"this_property": ["r²SCAN+rVV10 relaxation in a fixed cell, 11 runs (30 atoms, 160 k-points): from 16 s (1 step) to 67 s (8 steps) on 16 vCPUs, summing to 6.8 min.", "r²SCAN+rVV10 single point with band energies, 3 runs (30 atoms, bands at 68 k-points): from 6 s to 18 s (both of those: 36 k-points) on 16 vCPUs, summing to 34 s.", "Together these used 2.0 vCPU-hours."]}}